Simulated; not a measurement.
{"formula": "Mg2Ag2Au", "space_group": "C2/m", "property": "orbital make-up of the electronic states", "method": {"name": "r²SCAN, with Löwdin's projections of the states", "program": "our DFT code", "known_error": "In our tests on 61 crystals, our DFT code and VASP agreed within 0.05 eV on a centre and 1 point on a share nine times in ten, but another choice of orbitals often changes a share by 10 to 60% of itself, and typically moves a centre by 0.1 eV, or by 0.3 for an early metal's d and 0.7 for a metal's p."}, "notes": ["Our DFT code projects the states on free atoms' orbitals, made orthogonal by Löwdin's method, and our own script averages over energy, so counts and shares are approximate.", "A shell's centre is the mean energy of the middle 80% of its filled states, over all its element's atoms, and its marks are the means around their 10% and 90% points. Its count includes its share of the bonds, so a formally empty shell has one too.", "Energies are from the Fermi level, and states are counted down to −12 eV. A shell may have gaps between its marks, so its centre is a mean and needn't be a level. Weight in a distant band can pull a mark far out, and the centre too.", "Densities of states are of both spins, and are converged to about 5%, except beside narrow peaks and in dips. Those at the Fermi level are averaged over about 0.1 eV, so beside a steep edge they take in its tail.", "These states are calculated without spin–orbit coupling, which would split Au 5d."], "caution": "Some of these results are doubtful; see the notes after them.", "values": {"filled_shells": {"Ag 4d": {"electrons_per_atom": 9.9, "centre_eV": -5.17, "lower_mark_eV": -6.2, "upper_mark_eV": -4.0}, "Au 5d": {"electrons_per_atom": 9.8, "centre_eV": -4.92, "lower_mark_eV": -6.1, "upper_mark_eV": -3.7}}, "states_at_the_fermi_level_per_eV_per_atom": 0.27, "mean_states_per_eV_per_atom_in_ranges_from_the_fermi_level": {"−1.5 to 0 eV": 0.29, "−0.3 to 0 eV": 0.27, "0 to 0.3 eV": 0.24, "0 to 1.5 eV": 0.25}, "shares_at_the_fermi_level_percent": {"Ag 4d": 4, "Au 5d": 3, "the rest": 93}, "states_at_the_fermi_level_per_eV_per_atom_of_its_element": {"Ag 4d": 0.027, "Au 5d": 0.042}}, "structure": {"cell": {"a": 8.947, "b": 4.093, "c": 6.399, "beta": 131.25}, "sites": [["Mg", "4i", 0.409, 0, 0.1967], ["Ag", "4i", 0.1967, 0, 0.6014], ["Au", "2a", 0, 0, 0]], "relaxed_in": "r²SCAN", "starting_structure": "a calculated one from the Alexandria database"}, "ground_state": {"method": "r²SCAN", "program": "our DFT code", "energy_above_hull_meV_per_atom": 49, "magnetic_order": "none"}, "notes_on_the_results": {"notes": ["Within 1.5 eV of the Fermi level the density of states, per eV and atom and averaged over about 0.1 eV, is highest (0.30) at −0.75 eV. Within 1.5 eV of the Fermi level it is lowest (0.21) at +0.40 eV.", "The rest of the states lies in shells that aren't named, such as most elements' outer s, or in no orbital, as between the atoms. At the Fermi level it is so large that the named shells are a poor description. Most metals' empty p shells aren't projected on, so their neighbours' counts and shares take in part of that weight.", "The remaining notes are on the crystal's structure and ground state.", "The crystal's relaxation began in space group C2/c with 10 atoms in the primitive cell, and ended within 0.03 Å of the higher symmetry of space group C2/m."]}, "run_times": {"this_property": ["Our DFT code, r²SCAN single point with density of states (5 atoms, 10×10×10 k-mesh, 19×19×19 k-mesh for the density of states): 27 s on 16 vCPUs (AMD EPYC)."]}}